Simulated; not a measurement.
{"formula": "Tl6Ge2O7", "space_group": "P-3", "property": "effective masses", "method": {"name": "r²SCAN without spin–orbit coupling or phonons, as the bare bands' conductivity masses, averaged over each edge's carriers at 300 K", "program": "The DFT code and BoltzTraP2 26.3.1", "known_error": "In our tests against HSE06 with spin–orbit coupling, r²SCAN's mean masses were 8% off for the electrons of 12 semiconductors and 13% off for the holes of nine, which were mostly too light."}, "notes": ["A carrier's mass is the harmonic mean over directions.", "The distance to the next band is the least at one k-point, among the states within 0.1 eV of the edge.", "Spin–orbit coupling on its heavy atoms can change the masses markedly.", "Coordinates of k are in the reciprocal axes of the conventional cell.", "The remaining notes are on the crystal's structure and ground state.", "The gap in r²SCAN is typically 20 to 30% too narrow, by our tests.", "With spin–orbit coupling a gap in r²SCAN is usually too narrow, so it needn't be nearer the real one than the gap without."], "caution": "Some of these results are doubtful; see the notes after them.", "values": {"electron_mass_mₑ": 0.41, "electron_masses_by_direction_mₑ": {"in the ab plane": 0.33, "along c": 0.81}, "electron_density_of_states_mass_mₑ": 0.44, "effective_density_of_conduction_states_at_300_K_per_cm3": 7.4e+18, "conduction_bottom_at": "Γ", "distance_to_the_next_conduction_band_eV": 0.25, "hole_mass_mₑ": 1.3, "hole_masses_by_direction_mₑ": {"in the ab plane": 0.9, "along c": 16}, "hole_density_of_states_mass_mₑ": 2.1, "effective_density_of_valence_states_at_300_K_per_cm3": 7.8e+19, "valence_top_at": "near k = (0, 0, 0.32)", "distance_to_the_next_valence_band_eV": 0.43}, "structure": {"cell": {"a": 9.958, "c": 8.15}, "sites": [["Tl", "6g", 0.0426, 0.3542, 0.1204], ["Tl", "6g", 0.0397, 0.3602, 0.6323], ["Ge", "2d", "1/3", "2/3", 0.4043], ["Ge", "2d", "1/3", "2/3", 0.8424], ["O", "2d", "1/3", "2/3", 0.6232], ["O", "6g", 0.1393, 0.5438, 0.8943], ["O", "6g", 0.1396, 0.5424, 0.3513]], "relaxed_in": "r²SCAN", "starting_structure": "a calculated one from the Materials Cloud three-dimensional crystals database, as copied in the data set Massive Atomic Diversity"}, "ground_state": {"method": "r²SCAN", "program": "dft", "energy_above_hull_meV_per_atom": 0, "magnetic_order": "none"}, "notes_on_the_results": {"notes": ["HSE06 puts the valence top at A, so the holes' masses may differ from these.", "The remaining notes are on the crystal's structure and ground state.", "The ground state's band edges weren't searched for again with spin–orbit coupling, so its gap with that may be too wide."]}, "run_times": {"this_property": ["r²SCAN single point with band energies, 6 runs (30 atoms, 18 k-points): from 12 s (bands at 20 k-points) to 95 s (bands at 320 k-points) on 16 vCPUs (AMD EPYC), summing to 5.1 min.", "r²SCAN single point with band energies (30 atoms, 18 k-points, bands at 1 k-point): 26 s on 4 vCPUs (AMD EPYC).", "BoltzTraP2, band interpolation and Boltzmann transport (30 atoms, 4 bands, 406 irreducible k-points): 10 s on 4 vCPUs (AMD EPYC).", "Together these used 83 vCPU-minutes."]}}